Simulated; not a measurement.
{"formula": "Sr3Ti2NbO9", "space_group": "P-3m1", "property": "orbital make-up of the electronic states", "method": {"name": "r²SCAN+U (U = 1.4 eV on Ti), with Löwdin's projections of the states", "program": "our DFT code", "known_error": "In our tests on eleven compounds of Cr to Ni, VASP's U, which acts on other orbitals than our DFT code's, gave the d states 1 to 9 points more of the valence edge, in one made the lowest empty state another band's, and moved the d states' centre up by up to 0.4 eV and the anion's p down by up to 0.6 in the five where those were compared, while another choice of orbitals often changes a share by 10 to 60% of itself."}, "notes": ["Our DFT code projects the states on free atoms' orbitals, made orthogonal by Löwdin's method, and our own script averages over energy, so counts and shares are approximate.", "A shell's centre is the mean energy of the middle 80% of its filled states, over all its element's atoms, and its marks are the means around their 10% and 90% points. Its count includes its share of the bonds, so a formally empty shell has one too.", "What a shell has below the lowest energy that is counted, as in the 2s bands of N, O and F, is left out, so its count can be short.", "Energies are from the Fermi level, and states are counted down to −12 eV. A shell may have gaps between its marks, so its centre is a mean and needn't be a level. Weight in a distant band can pull a mark far out, and the centre too.", "The U lowers the filled states of the shell that it acts on and raises the empty ones, so these figures depend on its size.", "Densities of states are of both spins, and are converged to about 5%, except beside narrow peaks and in dips. Those at the Fermi level are averaged over about 0.1 eV, so beside a steep edge they take in its tail.", "The rest of the states lies in shells that aren't named, such as most elements' outer s, or in no orbital, as between the atoms. Most metals' empty p shells aren't projected on, so their neighbours' counts and shares take in part of that weight.", "The empty d shell of Sr is projected on for the shares, and not for the counts.", "The d shell of Sr is wide enough to take in part of the neighbours' states, so its weight at the Fermi level can be too high."], "caution": "The crystal's structure or ground state is in some doubt; see the notes after the results.", "values": {"filled_shells": {"Ti 3d": {"electrons_per_atom": 2.0, "centre_eV": -5.66, "lower_mark_eV": -7.4, "upper_mark_eV": -0.7}, "Nb 4d": {"electrons_per_atom": 2.7, "centre_eV": -6.65, "lower_mark_eV": -7.7, "upper_mark_eV": -2.1}, "O 2p": {"electrons_per_atom": 5.1, "centre_eV": -5.41, "lower_mark_eV": -7.3, "upper_mark_eV": -3.8}}, "states_at_the_fermi_level_per_eV_per_atom": 0.21, "mean_states_per_eV_per_atom_in_ranges_from_the_fermi_level": {"−1.5 to 0 eV": 0.044, "−0.3 to 0 eV": 0.19, "0 to 0.3 eV": 0.24, "0 to 1.5 eV": 0.41}, "shares_at_the_fermi_level_percent": {"Ti 3d": 61, "Nb 4d": 28, "O 2p": 7, "Sr 4d": 3, "the rest": 1}, "states_at_the_fermi_level_per_eV_per_atom_of_its_element": {"Sr 4d": 0.029, "Ti 3d": 0.97, "Nb 4d": 0.89, "O 2p": 0.024}}, "structure": {"cell": {"a": 5.591, "c": 6.855}, "sites": [["Sr", "1a", 0, 0, 0], ["Sr", "2d", "1/3", "2/3", 0.3278], ["Ti", "2d", "1/3", "2/3", 0.8397], ["Nb", "1b", 0, 0, 0.5], ["O", "3e", 0.5, 0, 0], ["O", "6i", 0.1677, 0.8323, 0.6682]], "relaxed_in": "r²SCAN+U (U = 1.4 eV on Ti)", "starting_structure": "a calculated one from the Alexandria database"}, "ground_state": {"method": "r²SCAN+U", "program": "our DFT code", "energy_above_hull_meV_per_atom": 0, "magnetic_order": "none"}, "notes_on_the_results": {"notes": ["Within 1.5 eV of the Fermi level the density of states, per eV and atom and averaged over about 0.1 eV, is highest (0.96) at the upper end of that range. Unaveraged, it is under 0.002, as in a gap or a very light band, from about −3.19 to −0.49 eV.", "The remaining notes are on the crystal's structure and ground state.", "The ground state's Fermi level lies about 0.5 eV above a gap of about 2.7 eV, with 1 electron between them for every 15 atoms.", "The crystal comes out as a metal with its U, which suits insulators: a U favours moments, and an order of charges or orbitals that would open a gap can be missed."]}, "run_times": {"this_property": ["Our DFT code, r²SCAN+U single point with density of states, 2 runs (15 atoms, 320 k-points, 1,960-point k-mesh for the density of states): 27 s each on 16 vCPUs (AMD EPYC).", "Of these, the runs added for the analysis of the shells (methods run: r²SCAN+U) used 7.2 vCPU-minutes.", "Of these, the runs added for the analysis of the Fermi level (methods run: r²SCAN+U) used 7.2 vCPU-minutes.", "A calculation may also rest on runs that weren't added for it."]}}